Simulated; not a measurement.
{"formula": "BaIr2O6", "space_group": "P-31m", "property": "pair of antisites", "of": {"defect": "Ba and Ir on each other's sites", "ends_as": "another defect, in which an exchanged atom lies far from the site that it was given", "charge": 0}, "method": {"name": "r²SCAN supercell, relaxed in a fixed cell", "program": "dft", "known_error": "It wasn't checked against measurement; in our tests larger cells changed it by up to 0.52 eV, and may change it by more where the two atoms aren't neighbours or leave their sites."}, "notes": ["Two nearby atoms of unlike elements, from among Ba and Ir, were exchanged in an antiferromagnetic supercell of 72 atoms that repeats every 10.6 Å, and all atoms were relaxed in the fixed cell.", "The values leave out spin–orbit coupling.", "The remaining notes are on the crystal's structure and ground state.", "Without a U, r²SCAN can turn an insulating oxide or halide with moments into a metal.", "r²SCAN can give a metal moments that are too large, or that the real one lacks, and can choose the wrong order."], "caution": "Some of these results are doubtful; see the notes after them.", "values": {"energy_to_exchange_two_nearby_atoms_eV": 5.27}, "structure": {"cell": {"a": 5.315, "c": 5.555}, "sites": [["Ba", "1a", 0, 0, 0], ["Ir", "2d", "1/3", "2/3", 0.5], ["O", "6k", 0.3949, 0, 0.3065]], "relaxed_in": "r²SCAN", "starting_structure": "a calculated one from the Open Quantum Materials Database"}, "ground_state": {"method": "r²SCAN", "program": "dft", "energy_above_hull_meV_per_atom": 21, "magnetic_order": "antiferromagnetic"}, "notes_on_the_results": {"notes": ["Those differ slightly, which adds to the error of any difference between the runs, and can by itself fail a check.", "The pair is Ba–Ir (4.14 Å), whose exchange takes 5.27 eV.", "The exchanged Ir ends 1.8 Å and the exchanged Ba ends 2.1 Å from the site that it was given, so the energy is that of what the swap turns into, and not of a plain pair of antisites. The distances that shorten by 0.4 Å or more, to under 3.6 Å, are 2 Ir–O from 2.70 to 1.91 Å, 1 Ir–O from 2.70 to 1.97 Å, 1 Ba–O from 3.64 to 2.77 Å, 1 Ba–O from 4.77 to 2.77 Å, 1 Ir–O from 3.64 to 2.07 Å, 1 Ba–O from 3.64 to 2.88 Å and 29 more, which may include new bonds. In all, 1 Ir, 1 Ba and 5 O move by 0.6 to 2.1 Å.", "The exchanged atoms' moments: Ir −0.6 μB, against −0.4 on its own site. Each is counted in a sphere whose size follows the atom's shortest bond, so part of a change can come from that. It has a net moment of 2.44 μB.", "One Ba lies 6.7 Å away, about as far as the supercell reaches, yet its bond to one O, which is 6.0 Å from the defect, goes from 2.70 to 2.85 Å. So the distortion may be that of the defect and its copies together, and a lone one's may differ. A learned potential (PET-OMat) gave DFT its first guess. It also pushed the atoms around this pair to look for other minima, and the lowest that it reached in that way led DFT to a higher form. Also relaxed: the same pair from a pushed guess, 0.78 eV higher. That comparison is only on the relaxation's coarser k-points.", "The remaining notes are on the crystal's structure and ground state.", "Spin–orbit coupling takes the ground state's density of states at the Fermi level from 0.10 to 0.03 per eV per atom.", "The moments vanish in a run with spin–orbit coupling, so the magnetic order that is given may exist only without it."]}, "run_times": {"this_property": ["The learned potential PET-OMat, relaxations of a supercell with an antisite pair (72 atoms, 1 defect position): 2.0 min on 16 vCPUs (AMD EPYC).", "r²SCAN relaxation in a fixed cell, 2 runs (72 atoms, 3×3×3 k-mesh, spin-polarised, 9 steps): 5.4 to 7.2 min each on 16 vCPUs (AMD EPYC).", "r²SCAN single point, 5 runs (spin-polarised): from 25 s (18 atoms, 600 k-points) to 12 min (72 atoms, 150 k-points) on 16 vCPUs (AMD EPYC), summing to 21 min.", "r²SCAN single point (18 atoms, 108 k-points, spin-polarised): 18 s on 4 vCPUs (AMD EPYC).", "r²SCAN relaxation in a fixed cell (72 atoms, 3×3×3 k-mesh, spin-polarised, 10 steps): 62 min on 16 vCPUs (AMD EPYC).", "Together these used 26 vCPU-hours.", "Its runs, timed or not, include those on the perfect crystal."]}}